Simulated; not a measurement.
{"formula": "HfNbB4", "space_group": "Immm", "property": "orbital make-up of the electronic states", "method": {"name": "r²SCAN, with Löwdin's projections of the states", "program": "our DFT code", "known_error": "In our tests on 61 crystals, our DFT code and VASP agreed within 0.05 eV on a centre and 1 point on a share nine times in ten, but another choice of orbitals often changes a share by 10 to 60% of itself, and typically moves a centre by 0.1 eV, or by 0.3 for an early metal's d and 0.7 for a metal's p."}, "notes": ["Our DFT code projects the states on free atoms' orbitals, made orthogonal by Löwdin's method, and our own script averages over energy, so counts and shares are approximate.", "A shell's centre is the mean energy of the middle 80% of its filled states, over all its element's atoms, and its marks are the means around their 10% and 90% points. Its count includes its share of the bonds, so a formally empty shell has one too.", "Energies are from the Fermi level, and states are counted down to −17 eV. A shell may have gaps between its marks, so its centre is a mean and needn't be a level. Weight in a distant band can pull a mark far out, and the centre too.", "Densities of states are of both spins, and are converged to about 5%, except beside narrow peaks and in dips. Those at the Fermi level are averaged over about 0.1 eV, so beside a steep edge they take in its tail.", "The rest of the states lies in shells that aren't named, such as most elements' outer s, or in no orbital, as between the atoms. Most metals' empty p shells aren't projected on, so their neighbours' counts and shares take in part of that weight.", "These states are calculated without spin–orbit coupling, which would split Hf 5d."], "values": {"filled_shells": {"Hf 5d": {"electrons_per_atom": 3.0, "centre_eV": -4.86, "lower_mark_eV": -10.7, "upper_mark_eV": -1.5}, "Nb 4d": {"electrons_per_atom": 4.1, "centre_eV": -4.26, "lower_mark_eV": -9.5, "upper_mark_eV": -0.8}, "B 2p": {"electrons_per_atom": 2.5, "centre_eV": -5.88, "lower_mark_eV": -10.5, "upper_mark_eV": -3.2}}, "states_at_the_fermi_level_per_eV_per_atom": 0.23, "mean_states_per_eV_per_atom_in_ranges_from_the_fermi_level": {"−1.5 to 0 eV": 0.13, "−0.3 to 0 eV": 0.21, "0 to 0.3 eV": 0.3, "0 to 1.5 eV": 0.3}, "shares_at_the_fermi_level_percent": {"Nb 4d": 55, "B 2p": 23, "Hf 5d": 19, "the rest": 3}, "states_at_the_fermi_level_per_eV_per_atom_of_its_element": {"Hf 5d": 0.27, "Nb 4d": 0.78, "B 2p": 0.081}}, "structure": {"cell": {"a": 3.123, "b": 5.393, "c": 6.796}, "sites": [["Hf", "2a", 0, 0, 0], ["Nb", "2c", 0.5, 0.5, 0], ["B", "8l", 0, 0.3337, 0.2499]], "relaxed_in": "r²SCAN", "starting_structure": "a calculated one from the Materials Project"}, "ground_state": {"method": "r²SCAN", "program": "our DFT code", "energy_above_hull_meV_per_atom": 0, "magnetic_order": "none"}, "notes_on_the_results": {"notes": ["Within 1.5 eV of the Fermi level the density of states, per eV and atom and averaged over about 0.1 eV, is highest (0.44) at the upper end of that range. Within 1.5 eV of the Fermi level it is lowest (0.051) at −1.30 eV."]}, "run_times": {"this_property": ["Our DFT code, r²SCAN single point with density of states (6 atoms, 13×13×13 k-mesh, 24×24×24 k-mesh for the density of states): 21 s on 16 vCPUs (AMD EPYC)."]}}